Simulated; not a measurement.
{"formula": "C6H18N4O4", "space_group": "P2_1/c", "property": "refractive index and optical absorption", "method": {"name": "r²SCAN+rVV10 by independent particles, moved to HSE06's gap, without excitons, local fields, phonons or spin–orbit coupling", "program": "dft", "known_error": "In our tests on three crystals of molecules or rare-gas atoms the refractive index was 6 to 9% too high, partly because their relaxed cells are denser than the measured ones."}, "notes": ["The onsets rest on HSE06's gap, which is too narrow in such crystals, and leave out excitons, which lower a real edge and so take back much of that error, or reverse it. In our two tests, that gap lay 0.3 and 0.4 eV above the measured edge of absorption.", "Coordinates of k are in the reciprocal axes of the conventional cell.", "The remaining notes are on the crystal's structure and ground state.", "In a crystal of molecules, the gap in r²SCAN+rVV10 was typically 35 to 45% narrower than by G₀W₀ in our tests."], "structure": {"cell": {"a": 5.13, "b": 7.079, "c": 14.175, "beta": 100.08}, "sites": [["C", "4e", 0.0395, 0.0619, 0.0441], ["C", "4e", 0.1916, 0.5951, 0.4042], ["C", "4e", 0.452, 0.1065, 0.3597], ["H", "4e", 0.1132, 0.1981, 0.0231], ["H", "4e", 0.146, 0.6492, 0.8497], ["H", "4e", 0.1373, 0.6021, 0.1197], ["H", "4e", 0.2016, -0.0049, 0.0936], ["H", "4e", 0.2538, 0.0376, 0.8756], ["H", "4e", 0.236, 0.2036, 0.2363], ["H", "4e", 0.2846, 0.5161, 0.0257], ["H", "4e", 0.3609, 0.6528, 0.4539], ["H", "4e", 0.4176, 0.7064, 0.26], ["O", "4e", 0.1243, 0.7212, 0.3242], ["O", "4e", 0.2514, 0.0661, 0.397], ["N", "4e", 0.3031, 0.5681, 0.0936], ["N", "4e", 0.4235, 0.1877, 0.2732]], "relaxed_in": "r²SCAN+rVV10", "starting_structure": "a measured one from the Crystallography Open Database"}, "values": {"refractive_index_at_long_wavelengths": 1.57, "electronic_permittivity": 2.45, "refractive_index_at_589_nm": 1.58, "refractive_index_at_589_nm_by_polarisation": {"along b": 1.53, "along c": 1.59, "perpendicular to the bc plane": 1.61}, "birefringence_at_long_wavelengths": 0.077, "birefringence_at_589_nm": 0.081, "abbe_number": 61, "onset_of_direct_absorption_at_1_per_μm_eV": 7.14, "onset_above_band_gap_eV": 0.12, "onset_of_direct_absorption_at_10_per_μm_eV": 7.24, "direct_absorption_at_589_nm_per_μm": 0, "efficiency_of_an_ideal_solar_cell_0.5_μm_thick_by_direct_absorption_percent": 0.0}, "ground_state": {"method": "r²SCAN+rVV10", "program": "dft", "energy_above_hull_meV_per_atom": 73, "magnetic_order": "none"}, "notes_on_the_results": {"notes": ["Every transition is moved up by 1.12 eV, which makes the least direct gap 7.11 eV, as in HSE06. The band gap in HSE06 is 7.02 eV, and without phonons nothing is absorbed between the two.", "The transition across r²SCAN+rVV10's least direct gap, at a point near k = (0, 0.35, 0), is weak: its Kane energy 2|p|²/m is 0.21 eV, as a mean over polarisations. That is summed over the 2 transitions within about 0.03 eV of the lowest. The first transition at that point whose mean Kane energy is 1 eV or more lies 0.13 eV higher.", "Some polarisation reaches 1 per μm at 7.11 eV, and at 7.22 eV all of them do, a spread of 0.10 eV. The first polarisation lies along b and the last at 28° from a, 90° apart.", "Up to 14 eV, the mean ε₂, smoothed by 0.1 eV, has a peak of 2.5 at 7.9 eV.", "The remaining notes are on the crystal's structure and ground state.", "Its volume ends 8% smaller than in the measured structure from which it began. The calculation leaves out thermal and zero-point expansion."]}, "run_times": {"this_property": ["HSE06 single point with band energies (64 atoms, 18 k-points, bands at 7 k-points): 26 s on 16 vCPUs (AMD EPYC).", "r²SCAN+rVV10 single point with independent-particle optics (64 atoms, 40 k-points, 20-point k-mesh for the optics, 230 bands, k·p interpolation between the k-points): 35 s on 16 vCPUs (AMD EPYC).", "r²SCAN+rVV10 single point with independent-particle optics (64 atoms, 40 k-points, 1 k-point for the optics, 102 empty bands): 23 s on 16 vCPUs (AMD EPYC).", "Together these used 22 vCPU-minutes."]}}